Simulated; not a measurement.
{"formula": "Sc3Zr2Al", "space_group": "Cmmm", "property": "optical response and colour of a metal", "method": {"name": "r²SCAN", "program": "dft", "known_error": "In our tests on 21 metals, its reflectance near 633 nm missed the measured one by 4 percentage points in the median, but by 19 to 28 in copper, TiN and AuAl₂, and in an earlier test by 38 in VN."}, "notes": ["The spectrum is that of independent particles, without local fields or spin–orbit coupling. The free electrons' damping isn't calculated, but taken as 0.1 eV. The transitions between bands are smeared by 0.1 eV, and their lifetimes, which would smooth peaks and dips, are left out.", "A reflectance is a flat surface's at normal incidence, and the colour is that of its mirror reflection in daylight. They and ε are means over polarisations. The film is free-standing and has that mean ε, and the sunlight is AM1.5G. The sphere is far smaller than the wavelength, and a value for a range is a mean over photon energy.", "These are the figures of the magnetic order that is given, and can change much with that order. The plasma energy and colour can be far off if the moments are false.", "The lowest plasmon is taken as the first energy at which ε₁ rises through zero with an ε₂ under 2, or under 5 if that zero is sharp. The strongest peak of energy loss can lie far higher."], "caution": "The crystal's structure or ground state is in some doubt; see the notes after the results.", "values": {"unscreened_plasma_energy_of_free_electrons_eV": 2.55, "least_unscreened_plasma_energy_over_polarisations_eV": 2.33, "polarisation_of_plasmon_and_onset": "along c", "lowest_plasmon_eV": 6.27, "interband_onset_eV": null, "reflectance_percent": {"450 nm": 52, "550 nm": 56, "633 nm": 62, "650 nm": 62}, "permittivity_at_633_nm": {"ε1": -6.9, "ε2": 21}, "interband_ε2": {"0.5 eV": 66, "0.75 eV": 49, "1 eV": 45, "1.25 eV": 39, "1.5 eV": 32, "2 eV": 19, "3 eV": 12, "5 eV": 6.3}, "plasmonic_quality_−ε1/ε2_at_633_nm": 0.33, "colour_CIELAB": {"L*": 80, "a*": 2, "b*": 4, "C*": 5}, "sunlight_absorbed_by_an_opaque_piece_percent": 39, "daylight_through_a_10_nm_film_percent": 26, "width_of_hyperbolic_range_eV": 0.0, "absorption_of_a_small_sphere_in_water_um2_per_um3": {"400 to 700 nm": 18, "700 to 1350 nm": 4.2}, "mean_interband_ε2_from_800_to_2500_nm": 45}, "structure": {"cell": {"a": 4.392, "b": 13.407, "c": 4.558}, "sites": [["Sc", "2a", 0, 0, 0], ["Sc", "4i", 0, 0.3314, 0], ["Zr", "4j", 0, 0.1641, 0.5], ["Al", "2c", 0.5, 0, 0.5]], "relaxed_in": "r²SCAN", "starting_structure": "a calculated one from the Alexandria database"}, "ground_state": {"method": "r²SCAN", "program": "dft", "energy_above_hull_meV_per_atom": 53, "magnetic_order": "ferromagnetic"}, "notes_on_the_results": {"notes": ["The free electrons' plasma energy is 2.55 eV (2.3 along a, 2.6 along b and 2.7 along c). The plasmon is given for light polarised along c, where the crystal conducts best. That polarisation's ε₁ first rises through zero at 0.31 eV, but with an ε₂ of 101 that is too damped to count as a plasmon. The lowest zero that is sharp, or has little loss, is the plasmon at 6.27 eV. By axis, the lowest plasmons are: none under 8 eV (a zero at 0.22 eV is too damped) along a, none under 8 eV (a zero at 0.42 eV is too damped) along b and 6.27 eV (a zero at 0.31 eV is too damped) along c.", "For light polarised along c, the ε₂ of the transitions between bands is already over 1 at 0.3 eV, the lowest energy that is looked at, so no onset is given. A clear window, in which it stays under 1 just above the plasmon, is looked for only where the plasmon lies under 5 eV.", "The absorption of a small sphere of it in water has no strong, clear peak between 0.5 and 5 eV, but rises to 82 μm² per μm³ by 5 eV. The sphere's plasmon needs ε₁ near −3.5 and a small ε₂.", "From 1.08 eV to 1.59 eV, ε₁ is negative for one polarisation and positive for another, and that is the widest of several such stretches. But to count as hyperbolic it has to be larger in size than ε₂ in both, and no such range is 0.05 eV wide. Within that stretch it comes nearest at 1.36 eV, where ε is −8.8 + 37i along a, −7.9 + 36i along b and 5.2 + 32i along c.", "The remaining notes are on the crystal's structure and ground state.", "DFT often gives a metal weak moments that the real one lacks, so this one's may not be real."]}, "run_times": {"this_property": ["r²SCAN single point with independent-particle optics (6 atoms, 672 k-points, 336-point k-mesh for the optics, 96 bands, k·p interpolation between the k-points, spin-polarised): 94 s on 4 vCPUs (AMD EPYC)."]}}